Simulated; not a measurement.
{"formula": "Mg2HfRh5B2", "space_group": "P4/mbm", "property": "plasma frequency and Fermi velocity", "method": {"name": "r²SCAN", "program": "The DFT code and BoltzTraP2 26.3.1", "known_error": "In our tests on 28 metals, its plasma frequencies missed the measured ones by 13% in the median and were mostly too high, most of all in the magnets Fe and FeSn, at 1.7 and 2.6 times the measured."}, "notes": ["BoltzTraP2 interpolated the bands from 1341 irreducible k-points. The sums over the Fermi surface are at 300 K, without spin–orbit coupling. The plasma frequency is Drude's, unscreened. All electrons are taken to have one mean free path λ, which isn't calculated. Correlations that make electrons heavier are left out."], "values": {"plasma_frequency_eV": 3.38, "rms_fermi_velocity_1e5_m_per_s": 5.02, "resistivity_times_mean_free_path_1e-16_ohm_m2": 23.8, "lowest_plasma_frequency_eV": 2.91, "highest_plasma_frequency_eV": 4.16, "resistivity_times_mean_free_path_along_best_axis_1e-16_ohm_m2": 16.0, "resistivity_times_mean_free_path_along_worst_axis_1e-16_ohm_m2": 31.5}, "structure": {"cell": {"a": 9.523, "c": 2.996}, "sites": [["Mg", "4g", 0.1768, 0.6768, 0], ["Hf", "2a", 0, 0, 0], ["Rh", "2c", 0, 0.5, 0.5], ["Rh", "8j", 0.0713, 0.2225, 0.5], ["B", "4g", 0.3786, 0.8786, 0]], "relaxed_in": "r²SCAN", "starting_structure": "a calculated one from the Alexandria database"}, "ground_state": {"method": "r²SCAN", "program": "dft", "energy_above_hull_meV_per_atom": 65, "magnetic_order": "none"}, "notes_on_the_results": {"notes": ["The plasma frequency is 2.91 eV in the ab plane and 4.16 along c, with a root mean square of 3.38. On their own k-mesh, these sums have 0.24 states per eV and atom at the Fermi level.", "The resistivity times λ is 31.5 × 10⁻¹⁶ Ω m² in the ab plane and 16.0 along c, with a harmonic mean of 23.8."]}, "run_times": {"this_property": ["r²SCAN single point with band energies, 10 runs (20 atoms, 144 k-points): from 14 s (bands at 42 k-points) to 1.7 min (bands at 320 k-points) on 16 vCPUs (Intel Xeon), summing to 8.1 min.", "BoltzTraP2, band interpolation and Boltzmann transport, 5 runs (20 atoms, 14 bands): from 6 s (42 irreducible k-points) to 19 s (1,341 irreducible k-points) on 4 vCPUs (AMD EPYC), summing to 48 s.", "Together these used 2.2 vCPU-hours."]}}